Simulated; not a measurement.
{"series": "Selective deposition: MoO₂Cl₂ [dichlorodioxomolybdenum], after Si(nPr)(OMe)₃ [trimethoxy(propyl)silane], on two surfaces. The first is each member in turn, and the second is amorphous HfO₂ with 6.7 OH per nm²", "what_changes": "the first surface", "about": "These values are gathered from the members' own records, and the series may have further members that aren't given here. A pair of members is compared in the methods that have both. The methods disagree on it if two put it in opposite orders, each by more than any stated margin, and it's otherwise too close to tell if one is within that margin. Signs are counted likewise. A percentage is null where the mean size is within the margin. Agreement between methods doesn't show that they're right.", "quantities": [{"quantity": "the inhibitor's binding energy on the first clean surface less that on the second, in eV, which is negative where the first binds it more strongly", "methods_and_checks": ["Plane-wave PAW DFT, on periodic slabs. Learned potentials quenched any glass and proposed the poses and paths, and r²SCAN+rVV10 refined the lowest, so it gives the structures, bond lengths and charges. The other functionals' energies are single points on those structures, with hybrids only where the slab has a gap. A lower pose or path may exist, and only a few sorts of first reaction were searched. This method's transition states missed our check against measurements: r²SCAN+rVV10 put 18 of 19, mostly of small molecules on silicon and metals, lower against the gas than experiments do, and was off by 0.38 eV on average (76% of their mean size, or 3.7 decades in a rate at 250 °C), and rev-vdW-DF2 by 0.30 eV (59%). A second check judged r²SCAN+rVV10's mean errors by pass marks that we fixed beforehand. Its measurements are mostly of small molecules, and its desorptions mostly of weakly bound ones, near 200 K. The 55 free-energy barriers to desorption from metals were 22% off, mostly too high, which passes, but is no better than guessing one value for all (rev-vdW-DF2 was 30% off, mostly too low, and misses). Without Au and Ag r²SCAN+rVV10's error is 32%, which would miss. The 31 on bare oxides and graphite were 18% off, which passes (rev-vdW-DF2 was 29% off, and misses). The 20 prefactors of desorption were 1.5 decades off, mostly too high, which only just passes, but is no better than guessing one value for all. The 16 free-energy barriers to a first reaction on metals were 26% off, mostly too low, which misses (rev-vdW-DF2 was 26% off, mostly too low, and misses). The 14 free-energy barriers to a layer's decomposition on metals were 51% off, mostly too high, which misses, and is no better than guessing one value for all (rev-vdW-DF2 was 50% off, and misses). The worst was four times too high, in a perfect layer that left its fragments no free site, and 3 more layers gave no value. The 10 chances that a precursor reacts at a collision were 4.2 decades off, too high in 8, which misses, and is no better than guessing one value for all (rev-vdW-DF2 was 4.0 decades off, too high in 8, and misses). About half of those references are our estimates from the dose that saturates a face, whereas the calculation is for its best site. The 12 chances that H₂ or CH₄ reacts at a collision with a metal were 1.6 decades off, too high in 12, which passes (rev-vdW-DF2 was 1.0 decades off, too high in 10, and passes). The 43 full layers' densities were 27% off, which misses. On metals the outcome was right for 42 of 43 molecules that react on heating, and 18 of 27 that leave whole, which misses. Another 5 of its slowest cases hadn't ended. No rate was checked for a precursor of Mo, Ru or Hf, on a native oxide, or for any precursor on a layer. These are calculated steps on ideal slabs, and no forecast of whether or where a film grows, even where the methods agree. A rule that we built on such steps called 22 of 50 published cases of selective deposition rightly (44%), where always saying “no selectivity” gets 25."], "members": [{"member": "Si(100)-(2×1), with one H on each dimer atom", "note": "Our H-terminated Si(100) is taken to keep all its H, but a dimer's loss of H₂ costs only 2.2 eV on average in r²SCAN+rVV10. So a hot face has some bare dimers, whose reactions are left out, and can outweigh those that are given.", "r²SCAN+rVV10": 1.06, "rev-vdW-DF2": 0.7, "optB88-vdW": 0.87, "HSE06-D3(BJ)": 1.0, "ωB97M-V": 1.07}, {"member": "TiN(111), with a full layer of O in the places of the next N, and H on one O in three", "note": "Its binding on oxidised TiN has these doubts. One of the face's protons moved to, or well towards, another atom under the bound molecule. The binding includes that, and no barrier to it was searched for. Our oxidised TiN ends in a closed, ordered layer, in which each O is bonded to three Ti, with no terminal OH or open Ti. In r²SCAN+rVV10 at 250 °C, eight inhibitors reacted 3 to 26 decades more slowly on it than on our amorphous TiO₂, so a real, disordered oxide on TiN may be far more reactive.", "r²SCAN+rVV10": 0.29, "rev-vdW-DF2": 0.03, "optB88-vdW": 0.14}, {"member": "amorphous MoO₃ with 4.1 OH per nm² (a model of molybdenum's native oxide)", "note": "Its binding on oxidised Mo has these doubts. D3's coefficients for Mo switch near these structures, by a step of about 0.18 eV for each such atom, so HSE06-D3(BJ)'s values are less sure.", "r²SCAN+rVV10": 0.44, "rev-vdW-DF2": 0.22, "optB88-vdW": 0.36, "HSE06-D3(BJ)": 0.54, "ωB97M-V": 0.63}, {"member": "amorphous WO₃ with 4.1 OH per nm² (a model of tungsten's native oxide)", "note": "Its binding on oxidised W has these doubts. D3's coefficients for W switch near these structures, by a step of about 0.13 eV for each such atom, so HSE06-D3(BJ)'s values are less sure.", "r²SCAN+rVV10": 0.28, "rev-vdW-DF2": 0.07, "optB88-vdW": 0.16, "HSE06-D3(BJ)": 0.41, "ωB97M-V": 0.41}, {"member": "bare C54-TiSi₂(001)", "note": "Its binding on TiSi₂(001) has these doubts. The face has rearranged under the bound molecule, in that 6 of its Si–Si and 2 of its Ti–Si bonds parted. The binding includes that, and no barrier to it was searched for. The search for poses also met a reacted state (Si(nPr)(OMe)₃ → SiC₅H₁₃O₂* + CH₃O*) at about -2.5 eV in r²SCAN+rVV10, below the bound molecule and every product on the surface that is given. No path to it is given, so the molecule may be held more firmly than these values and rates suggest.", "r²SCAN+rVV10": -0.68, "rev-vdW-DF2": -0.79, "optB88-vdW": -0.63}, {"member": "bare Co(0001)", "r²SCAN+rVV10": 0.04, "rev-vdW-DF2": 0.04, "optB88-vdW": 0.24}, {"member": "bare Cu(111)", "r²SCAN+rVV10": 0.26, "rev-vdW-DF2": 0.31, "optB88-vdW": 0.48}, {"member": "bare Mo(110)", "note": "Its binding on Mo(110) has these doubts. The bound molecule has a bond far longer than in the gas (Si–O, by 22%), so it's only loosely called whole.", "r²SCAN+rVV10": -0.48, "rev-vdW-DF2": -0.56, "optB88-vdW": -0.2}, {"member": "bare Pt(111)", "note": "Its binding on Pt(111) has these doubts. The program warned of the electronic state or energy of the bound molecule (unconfirmed nonmagnetic state).", "r²SCAN+rVV10": 0.06, "rev-vdW-DF2": 0.12, "optB88-vdW": 0.3}, {"member": "bare Ru(0001)", "r²SCAN+rVV10": -0.31, "rev-vdW-DF2": -0.23, "optB88-vdW": 0.0}, {"member": "bare TiN(100)", "note": "Its binding on TiN(100) has these doubts. The bound molecule comes within 2.8 Å of its periodic image, so its energy includes that contact.", "r²SCAN+rVV10": -0.77, "rev-vdW-DF2": -0.72, "optB88-vdW": -0.56}, {"member": "bare W(110)", "note": "Its binding on W(110) has these doubts. The bound molecule has a bond far longer than in the gas (Si–O, by 26%), so it's only loosely called whole.", "r²SCAN+rVV10": -0.87, "rev-vdW-DF2": -0.83, "optB88-vdW": -0.42}, {"member": "bare cubic TaN(100), distorted", "note": "Its binding on TaN(100) has these doubts. The single point of the bound molecule has a force of 0.13 eV/Å, where the run that made its structure had 0.03. That run had no spin, and the single point has moments. Our TaN(100) has only three planes, which may be too few. ", "r²SCAN+rVV10": -1.72, "rev-vdW-DF2": -1.61, "optB88-vdW": -1.45}, {"member": "wurtzite CoO(0001) with 5.7 bridging OH per nm² (a model of cobalt's native oxide)", "note": "Its binding on oxidised Co has these doubts. The face has rearranged under the bound molecule, in that 1 of its Co–O and 1 of its O–H bonds parted. The binding includes that, and no barrier to it was searched for. On the cobalt oxide, rev-vdW-DF2 and optB88-vdW nearly close the slab's gap (to 0.1 and 0.2 eV, against 0.9 in r²SCAN+rVV10 and 2.6 in HSE06-D3(BJ)), so their values there deserve less trust. For two layers' loss by heat they put the products 0.4 to 1.1 eV (18 to 36%) below r²SCAN+rVV10's, where HSE06-D3(BJ) put them 0.3 eV above.", "r²SCAN+rVV10": 0.04, "rev-vdW-DF2": 0.03, "optB88-vdW": 0.15, "HSE06-D3(BJ)": 0.18}], "agreement": {"margin": 0.05, "all methods": {"on_each_member's_sign": {"agree": 10, "disagree": 0, "too_close_to_tell": 4}, "on_each_pair's_order": {"agree": 75, "disagree": 8, "too_close_to_tell": 8}}, "rev-vdW-DF2 against r²SCAN+rVV10": {"on_each_member's_sign": {"agree": 11, "disagree": 0, "too_close_to_tell": 3}, "on_each_pair's_order": {"agree": 76, "disagree": 3, "too_close_to_tell": 12}, "mean_difference": -0.0614, "mean_absolute_difference_as_percent_of_the_mean_size": 22.5, "mean_absolute_difference_in_changes_between_members_as_percent_of_their_mean_size": 21.4}, "optB88-vdW against r²SCAN+rVV10": {"on_each_member's_sign": {"agree": 11, "disagree": 0, "too_close_to_tell": 3}, "on_each_pair's_order": {"agree": 75, "disagree": 8, "too_close_to_tell": 8}, "mean_difference": 0.129, "mean_absolute_difference_as_percent_of_the_mean_size": 39.5, "mean_absolute_difference_in_changes_between_members_as_percent_of_their_mean_size": 28.9}, "HSE06-D3(BJ) against r²SCAN+rVV10": {"on_each_member's_sign": {"agree": 3, "disagree": 0, "too_close_to_tell": 1}, "on_each_pair's_order": {"agree": 6, "disagree": 0}, "mean_difference": 0.0775, "mean_absolute_difference_as_percent_of_the_mean_size": 23.6, "mean_absolute_difference_in_changes_between_members_as_percent_of_their_mean_size": 19.6}, "ωB97M-V against r²SCAN+rVV10": {"on_each_member's_sign": {"agree": 3, "disagree": 0}, "on_each_pair's_order": {"agree": 3, "disagree": 0}, "mean_difference": 0.11, "mean_absolute_difference_as_percent_of_the_mean_size": 18.5, "mean_absolute_difference_in_changes_between_members_as_percent_of_their_mean_size": 23.1}}}]}